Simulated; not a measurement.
{"formula": "Ba2Zn4Sn3Ge", "space_group": "P-4m2", "property": "plasma frequency and Fermi velocity", "method": {"name": "r²SCAN", "program": "The DFT code and BoltzTraP2 26.3.1", "known_error": "In our tests on 28 metals, its plasma frequencies missed the measured ones by 13% in the median and were mostly too high, most of all in the magnets Fe and FeSn, at 1.7 and 2.6 times the measured."}, "notes": ["BoltzTraP2 interpolated the bands from 544 irreducible k-points. The sums over the Fermi surface are at 300 K, without spin–orbit coupling. The plasma frequency is Drude's, unscreened. All electrons are taken to have one mean free path λ, which isn't calculated. Correlations that make electrons heavier are left out."], "structure": {"cell": {"a": 4.698, "c": 11.174}, "sites": [["Ba", "2g", 0, 0.5, 0.2495], ["Zn", "1a", 0, 0, 0], ["Zn", "1b", 0.5, 0.5, 0], ["Zn", "2g", 0, 0.5, 0.6266], ["Sn", "1c", 0.5, 0.5, 0.5], ["Sn", "2g", 0, 0.5, 0.8687], ["Ge", "1d", 0, 0, 0.5]], "relaxed_in": "r²SCAN", "starting_structure": "a calculated one from the Alexandria database"}, "values": {"plasma_frequency_eV": 4.64, "rms_fermi_velocity_1e5_m_per_s": 8.98, "resistivity_times_mean_free_path_1e-16_ohm_m2": 22.9, "lowest_plasma_frequency_eV": 2.28, "highest_plasma_frequency_eV": 5.45, "resistivity_times_mean_free_path_along_best_axis_1e-16_ohm_m2": 17.4, "resistivity_times_mean_free_path_along_worst_axis_1e-16_ohm_m2": 62.3}, "ground_state": {"method": "r²SCAN", "program": "dft", "energy_above_hull_meV_per_atom": 18, "magnetic_order": "none"}, "notes_on_the_results": {"notes": ["The plasma frequency is 5.45 eV in the ab plane and 2.28 along c, with a root mean square of 4.64. On their own k-mesh, these sums have 0.25 states per eV and atom at the Fermi level.", "The resistivity times λ is 17.4 × 10⁻¹⁶ Ω m² in the ab plane and 62.3 along c, with a harmonic mean of 22.9."]}, "run_times": {"this_property": ["r²SCAN single point with band energies (10 atoms, 196 k-points, bands at 40 k-points): 26 s on 4 vCPUs (AMD EPYC).", "r²SCAN single point with band energies, 6 runs (10 atoms, 196 k-points): from 13 s (bands at 92 k-points) to 41 s (bands at 320 k-points) on 16 vCPUs (AMD EPYC), summing to 2.7 min.", "BoltzTraP2, band interpolation and Boltzmann transport, 4 runs (10 atoms): from 6 s (5 bands, 40 irreducible k-points) to 8 s (6 bands, 544 irreducible k-points) on 4 vCPUs (AMD EPYC), summing to 26 s.", "Together these used 47 vCPU-minutes."]}}